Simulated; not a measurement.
{"formula": "Cs2TiS3", "space_group": "Cmcm", "property": "relaxed structure and formation energy", "method": {"name": "r²SCAN+rVV10", "program": "dft"}, "notes": ["A learned potential took the relaxation's first steps, and DFT finished it. No distortion of lower symmetry was looked for, except any that an order of spins or orbitals brings, so the crystal may be unstable against one.", "The hull is built from a list of measured and predicted phases of these elements, in the same method. Most of those were relaxed by a learned potential and then loosely by DFT, which in a few left the potential's cell as it was.", "In our tests the cohesive energies of 22 transition metals missed by 0.4 eV per atom on average, and a compound carries its elements' errors in proportion.", "A label such as S1 counts that element's sites, in the structure's order.", "The formation energy is relative to bcc Cs, ω-Ti (lower in r²SCAN+rVV10 than its usual form) and orthorhombic S₈.", "The relaxed crystal is itself among the listed phases, one from the Materials Project.", "The gap in r²SCAN+rVV10 is typically 20 to 30% too narrow, by our tests."], "structure": {"cell": {"a": 12.48, "b": 9.035, "c": 6.523}, "sites": [["Cs", "8g", 0.1552, 0.161, 0.25], ["Ti", "4c", 0, 0.5786, 0.25], ["S", "4c", 0, 0.8253, 0.25], ["S", "8e", 0.3712, 0, 0]], "relaxed_in": "r²SCAN+rVV10", "before_relaxation": {"source": "a calculated one from the Open Quantum Materials Database", "space_group": "C2/c", "cell": {"a": 12.721, "b": 9.129, "c": 6.558, "beta": 90.54}, "sites": [["Cs", "8f", 0.1558, 0.1608, 0.2436], ["Ti", "4e", 0, 0.578, 0.25], ["S", "4e", 0, 0.8237, 0.25], ["S", "8f", 0.1271, 0.4969, 0.4995]]}}, "values": {"formation_energy_eV_per_atom": -1.66, "energy_above_hull_meV_per_atom": 0, "cohesive_energy_eV_per_atom": 4.28, "band_gap_eV": 1.53, "gap_is_direct": true, "least_direct_gap_eV": 1.53, "density_g_per_cm3": 3.7, "volume_Å3_per_atom": 30.64, "magnetic_order": "none", "dimensions_of_bonding": 3, "is_polar": false, "nearest_neighbours_Å": {"Ti–S": 2.23, "Cs–S": 3.47}, "neighbours": {"Cs": "7 S at 3.47 to 3.80 Å [1 more S at 4.55 Å]", "Ti": "5 S (1 at 2.23 and 4 at 2.40 Å) [TiS₅ square pyramid]", "S1": "1 Ti at 2.23 Å and 6 Cs (2 at 3.60 and 4 at 3.80 Å)", "S2": "2 Ti at 2.40 Å (96° apart) and 4 Cs (2 at 3.47 and 2 at 3.49 Å)"}, "shortest_distances_of_other_pairs_Å": {"Ti–Ti": 3.56, "Cs–Cs": 3.87}, "lowest_mixture_of_other_formulas": [{"formula": "Cs4TiS4", "space_group": "P4_2/nmc", "share_of_atoms": 0.664, "formation_energy_eV_per_atom": -1.584, "structure_is_from": "Alexandria"}, {"formula": "CsTi3S6", "space_group": "P-31m", "share_of_atoms": 0.286, "formation_energy_eV_per_atom": -1.639, "structure_is_from": "our own calculations"}, {"formula": "Cs4Ti3S14", "space_group": "C2/c", "share_of_atoms": 0.05, "formation_energy_eV_per_atom": -1.217, "structure_is_from": "the Materials Project"}], "energy_above_that_mixture_meV_per_atom": -78}, "notes_on_the_results": {"notes": ["The crystal's relaxation began in space group C2/c with 12 atoms in the primitive cell, and ended within 0.03 Å of the higher symmetry of space group Cmcm.", "Through its 5 S, Ti shares edges with 2 Ti. That count leaves out Cs.", "No other structure of this formula was found to lie lower.", "No moments survive from a start with parallel spins.", "The band gap is direct, at the zone-boundary point k = (1, 0, 0). Here k is in the reciprocal axes of the conventional cell."], "on_the_method": {"known_error": "On compounds with a large volume per atom in our tests, it missed measured formation enthalpies by 0.06 eV per atom and volumes by 1.7% on average. Its competing phases and elements may have used any of our builds. Put on one zero, their energies agreed within 0.13 meV per atom in nine of ten, but about one magnetic run in fifty ended in another state."}}, "run_times": {"relaxation_and_ground_state": ["The learned potential PET-MAD, first guess at the structure, which DFT may not use (12 atoms): 10 s on 4 vCPUs (AMD EPYC).", "r²SCAN+rVV10 single point (12 atoms, 24 k-points, spin-polarised): 22 s on 4 vCPUs (Intel Xeon).", "r²SCAN+rVV10 relaxation, 2 runs (12 atoms): 8 s (96 k-points, 2 steps) and 9 s (24 k-points, 6 steps) on 16 vCPUs (Intel Xeon).", "r²SCAN+rVV10 single point with band energies (12 atoms, 30 k-points, bands at 67 k-points): 6 s on 16 vCPUs (Intel Xeon).", "r²SCAN+rVV10 single point with band energies (12 atoms, 30 k-points, bands at 5 k-points): 13 s on 4 vCPUs (Intel Xeon).", "Together these used 9.1 vCPU-minutes."]}}